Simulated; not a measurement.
{"formula": "TlPuBr5", "space_group": "C2/c", "property": "Bader charges", "method": {"name": "r²SCAN+U (U = 1 eV on Pu), with Bader's analysis of the density", "program": "our DFT code", "known_error": "In our tests on over 100 crystals, our DFT code's and VASP's mean charges of an element differed by 0.01 e in the median, and by about 0.3 e at most, in perchlorates, where our DFT code's match a calculation with all the electrons."}, "notes": ["Sites are numbered by element in the order of the structure's list, and are given only where an element's atoms differ by 0.05 e or more.", "A Bader charge is not an oxidation state: in a salt it's usually smaller, and in an alloy it also counts how the atoms share the space.", "Our own script averages the atoms' charges, and gives any maximum of the density on a bond between two like atoms of a non-metal or metalloid to those atoms.", "The values leave out spin–orbit coupling.", "The remaining notes are on the crystal's structure and ground state.", "r²SCAN+U can choose the wrong magnetic order, or give one to a crystal that really has none."], "caution": "The crystal's structure or ground state is in some doubt; see the notes after the results.", "values": {"mean_charges_e": {"Tl": 0.76, "Pu": 2.09, "Br": -0.57}, "charges_of_unlike_sites_e": {"Br1": -0.62, "Br2": -0.57, "Br3": -0.54}, "mean_basin_volumes_Å3": {"Tl": 34.4, "Pu": 19.5, "Br": 40.7}}, "structure": {"cell": {"a": 12.408, "b": 8.431, "c": 11.226, "beta": 112.41}, "sites": [["Tl", "4e", 0, 0.4805, 0.25], ["Pu", "4a", 0, 0, 0], ["Br", "4e", 0, 0.0753, 0.25], ["Br", "8f", 0.094, 0.2967, 1.0131], ["Br", "8f", 0.2161, 0.1206, 0.6231]], "relaxed_in": "r²SCAN+U (U = 1 eV on Pu)", "starting_structure": "a calculated one from the Alexandria database"}, "ground_state": {"method": "r²SCAN+U", "program": "our DFT code", "energy_above_hull_meV_per_atom": 70, "magnetic_order": "antiferromagnetic"}, "notes_on_the_results": {"notes": ["The basins leave out 5% of the cell, where the density is under 0.001 electrons per bohr³.", "The remaining notes are on the crystal's structure and ground state.", "The ground state's moments on plutonium are the spins alone, without the orbital moments that spin–orbit coupling brings. The real moments on plutonium, and their order, may be quite different, or they may vanish."]}, "run_times": {"this_property": ["Our DFT code, r²SCAN+U single point with Bader charges (14 atoms, 75 k-points, spin-polarised): 1.8 min on 16 vCPUs (Intel Xeon)."]}}